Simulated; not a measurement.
{"formula": "Ti5MnRu6", "space_group": "Immm", "property": "electric field gradients and quadrupole couplings", "method": {"name": "r²SCAN", "program": "dft", "known_error": "In our tests on 74 crystals, none a known magnet or with a U, 83 quadrupole couplings lay typically 10% from the measured ones, but small ones can be far off, and in four salts with nearly degenerate d orbitals Fe's Mössbauer splittings were mostly 1.6 to 3 times too large."}, "notes": ["The gradients are for atoms at rest. Vzz is the tensor's principal value of largest size. A coupling is the size of eQVzz/h, for the isotope's tabulated quadrupole moment Q (Stone, IAEA, INDC(NDS)-0833, 2021). A site's number counts its element's sites in the structure's order.", "The gradients are those of the magnetic state, whose order, uneven filling of the orbitals or slight distortion can give a site a gradient or an asymmetry that the structure's symmetry forbids. Where it makes a site's atoms differ, the largest is given. An NQR line leaves out the hyperfine field of that order, which would split it.", "The remaining notes are on the crystal's structure and ground state.", "r²SCAN can give a metal moments that are too large, or that the real one lacks, and can choose the wrong order."], "caution": "Some of these results are doubtful; see the notes after them.", "values": {"sites": {"Ti1": {"Vzz_1e21_V_per_m2": -1.32, "asymmetry": 0.25, "isotope": "49Ti", "quadrupole_coupling_size_MHz": 7.9, "highest_NQR_line_MHz": 1.68}, "Ti2": {"Vzz_1e21_V_per_m2": 0.45, "asymmetry": 0.2, "isotope": "49Ti", "quadrupole_coupling_size_MHz": 2.68, "highest_NQR_line_MHz": 0.573}, "Ti3": {"Vzz_1e21_V_per_m2": 0.07, "asymmetry": 0.25, "isotope": "49Ti", "quadrupole_coupling_size_MHz": 0.389, "highest_NQR_line_MHz": 0.083}, "Mn": {"Vzz_1e21_V_per_m2": -0.09, "asymmetry": 0.51, "Vzz_axis": "along a", "isotope": "55Mn", "quadrupole_coupling_size_MHz": 0.732, "highest_NQR_line_MHz": 0.21}, "Ru1": {"Vzz_1e21_V_per_m2": 3.19, "asymmetry": 0.79, "isotope": "101Ru", "quadrupole_coupling_size_MHz": 35.5, "highest_NQR_line_MHz": 9.72}, "Ru2": {"Vzz_1e21_V_per_m2": -2.46, "asymmetry": 0.37, "isotope": "101Ru", "quadrupole_coupling_size_MHz": 27.4, "highest_NQR_line_MHz": 8.02}}}, "structure": {"cell": {"a": 4.32, "b": 6.133, "c": 12.944}, "sites": [["Ti", "2a", 0, 0, 0], ["Ti", "4i", 0, 0, 0.3388], ["Ti", "4j", 0.5, 0, 0.1682], ["Mn", "2d", 0.5, 0, 0.5], ["Ru", "4h", 0, 0.2558, 0.5], ["Ru", "8l", 0, 0.2481, 0.1681]], "relaxed_in": "r²SCAN", "starting_structure": "a calculated one from the Alexandria database"}, "ground_state": {"method": "r²SCAN", "program": "dft", "energy_above_hull_meV_per_atom": 4, "magnetic_order": "ferromagnetic"}, "notes_on_the_results": {"notes": ["At Mn, a coarser mesh of k-points changes the gradient by 38%.", "By Löwdin's projections, Mn's d orbitals hold 5.51 electrons, and dxy + dx²−y² − (dxz + dyz)/2 − dz² is −0.01, with z along the axis of Vzz. These counts move charge from anions to cations, so they compare only between sites with like neighbours, and to about 0.03 electron. A positive imbalance makes Vzz more positive, but uneven p orbitals, which aren't counted, often outweigh it.", "At Ti1, Ti2, Ti3, Ru1 and Ru2, a coarser mesh of k-points may change the gradient by up to a quarter, or by 0.04 × 10²¹ V/m² where it is small."]}, "run_times": {"this_property": ["r²SCAN single point with electric field gradients, 2 runs (12 atoms, spin-polarised): 30 s (540 k-points) and 49 s (1,125 k-points) on 16 vCPUs (AMD EPYC).", "r²SCAN single point (12 atoms, 576 k-points, spin-polarised): 30 s on 16 vCPUs (AMD EPYC).", "Together these used 29 vCPU-minutes."]}}